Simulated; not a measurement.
{"formula": "Ag2InBSe4", "space_group": "I-4", "property": "Seebeck coefficient against doping and temperature", "of": {"carriers": "electrons"}, "method": {"name": "Boltzmann equation at a constant relaxation time, on HSE06's bands with spin–orbit coupling, as our own script fitted them to its levels and r²SCAN's", "program": "The DFT code and BoltzTraP2 26.3.1", "known_error": "In our tests on 16 doped crystals with gaps under 1 eV in r²SCAN, it missed 66 measured coefficients by 20 μV/K in the median, and nine in ten by under 70."}, "notes": ["BoltzTraP2 interpolated the bands from 461 k-points that symmetry leaves distinct, and misses further points near the edges by about 2 meV.", "Each mass is that of one parabolic band with as many electrons and the same conductivity or Seebeck coefficient.", "The values without an axis are for grains of all orientations side by side.", "While one sign of carrier conducts, the coefficient depends on how the relaxation time changes with energy, and not on its length. The second set of values has scattering in proportion to the density of states, which in doped crystals missed measurements by more, nearly always falling short, and sometimes had the wrong sign.", "The highest power factor is sought among the dopings of 10¹⁷ to 10²¹ per cm³ that give the coefficient the carriers' own sign, and leave the Fermi level within 0.5 eV of the gap.", "Doping only moves the Fermi level in the static crystal's bands, which is crude at 10²¹ per cm³. Phonon drag and polarons are left out, and whether the crystal can be so doped or so heated isn't calculated.", "The remaining notes are on the crystal's structure and ground state.", "r²SCAN puts Cu's and Ag's filled d levels too high, so such a compound's gap is typically 0.6 to 1.1 eV too narrow, and can close."], "caution": "Some of these results are doubtful; see the notes after them.", "values": {"net_doping_per_cm3": [1e+18, 1e+19, 1e+20, 1e+21], "seebeck_coefficient_microvolt_per_K": {"300 K": [-238, -85, -23, null], "600 K": [-329, -151, -46, null], "900 K": [-386, -199, -69, null]}, "seebeck_coefficient_with_scattering_by_density_of_states_microvolt_per_K": {"300 K": [-189, -50, -4, null], "600 K": [-272, -100, -9, null], "900 K": [-324, -140, -17, null]}, "seebeck_coefficient_by_axis_microvolt_per_K": {"a": {"300 K": [-239, -85, -23, null], "600 K": [-329, -151, -46, null], "900 K": [-386, -199, -69, null]}, "c": {"300 K": [-238, -85, -23, null], "600 K": [-329, -150, -46, null], "900 K": [-385, -199, -70, null]}}, "conductivity_over_relaxation_time_1e18_per_ohm_m_s": {"300 K": [0.2, 1.8, 12, null], "600 K": [0.18, 1.7, 12, null], "900 K": [0.17, 1.6, 12, null]}, "conductivity_over_relaxation_time_by_axis_1e18_per_ohm_m_s": {"a": {"300 K": [0.2, 1.8, 12, null], "600 K": [0.18, 1.7, 12, null], "900 K": [0.17, 1.6, 12, null]}, "c": {"300 K": [0.2, 1.8, 12, null], "600 K": [0.18, 1.7, 12, null], "900 K": [0.17, 1.6, 12, null]}}, "undoped_seebeck_coefficient_microvolt_per_K": {"900 K": -611}, "undoped_seebeck_coefficient_with_scattering_by_density_of_states_microvolt_per_K": {"900 K": -790}, "undoped_seebeck_coefficient_by_axis_microvolt_per_K": {"a": {"900 K": -564}, "c": {"900 K": -711}}, "undoped_conductivity_over_relaxation_time_1e18_per_ohm_m_s": {"900 K": 0.00081}, "undoped_conductivity_over_relaxation_time_by_axis_1e18_per_ohm_m_s": {"a": {"900 K": 0.00083}, "c": {"900 K": 0.00078}}, "undoped_carriers_of_each_sign_per_cm3": {"900 K": 4300000000000000.0}, "fermi_level_above_the_conduction_band_bottom_eV": {"300 K": [0.0, 0.11, 0.45, null], "600 K": [-0.06, 0.09, 0.44, null], "900 K": [-0.15, 0.05, 0.42, null]}, "conductivity_mass_in_electron_masses": {"300 K": [0.14, 0.16, 0.23, null], "600 K": [0.15, 0.16, 0.23, null], "900 K": [0.17, 0.18, 0.24, null]}, "seebeck_mass_in_electron_masses": {"300 K": [0.13, 0.14, 0.17, null], "600 K": [0.14, 0.14, 0.17, null], "900 K": [0.14, 0.15, 0.17, null]}, "highest_power_factor_over_relaxation_time_1e10_W_per_m_K2_s": {"300 K": 1.4, "600 K": 3.9, "900 K": 6.9}, "doping_at_that_power_factor_per_cm3": {"300 K": 4e+18, "600 K": 1e+19, "900 K": 2e+19}, "seebeck_coefficient_at_that_power_factor_microvolt_per_K": {"300 K": -135, "600 K": -138, "900 K": -138}, "gap_of_these_bands_eV": 1.51}, "structure": {"cell": {"a": 5.929, "c": 10.691}, "sites": [["Ag", "2a", 0, 0, 0], ["Ag", "2c", 0, 0.5, 0.25], ["In", "2b", 0, 0, 0.5], ["B", "2d", 0, 0.5, 0.75], ["Se", "8g", 0.2073, 0.2938, 0.8573]], "relaxed_in": "r²SCAN", "starting_structure": "a calculated one, made by putting other elements into a structure from the Materials Project or the Crystallography Open Database and relaxing it with the learned potential PET-OMat"}, "ground_state": {"method": "r²SCAN", "program": "dft", "energy_above_hull_meV_per_atom": 32, "magnetic_order": "none"}, "notes_on_the_results": {"notes": ["The bands are r²SCAN's, corrected by a fit to HSE06's own levels at 36 k-points. Near the edges the fit misses a point that is left out of it by about 3 meV, on average.", "The bands have a gap of 1.51 eV, against a gap of 0.93 eV in r²SCAN with spin–orbit coupling.", "Within 0.3 eV of their bottom, the conduction bands have minima at Γ (one valley).", "The undoped values hang on the gap, and the coefficient above all on the assumption that electrons and holes have the same relaxation time. At 900 K they hold only for a perfect crystal, since a real one's defects can outnumber so few carriers. At 900 K the coefficient can be tens of μV/K off, since the sums count no state over 18 kT from the Fermi level. At 300 and 600 K the gap is too wide for the sums to give them.", "A null Seebeck coefficient at one doping is where the Fermi level would lie over 0.5 eV beyond the gap, which wasn't calculated."]}, "run_times": {"this_property": ["r²SCAN+SOC single point with band energies, 10 runs (8 atoms, 5×5×5 k-mesh): from 15 s (bands at 6 k-points) to 38 s (bands at 89 k-points) on 16 vCPUs (AMD EPYC), summing to 4.7 min.", "Gaussian-process model of a hybrid's correction to the bands, 3 runs: 2 s each on 4 vCPUs (Intel Xeon), summing to 6 s.", "HSE06+SOC single point with band energies, 2 runs (8 atoms, 3×3×3 k-mesh, light settings): 2.5 min (bands at 12 k-points) and 3.8 min (bands at 18 k-points) on 16 vCPUs (AMD EPYC).", "BoltzTraP2, band interpolation and Boltzmann transport (8 atoms, 10 bands, 461 irreducible k-points): 14 s on 4 vCPUs (Intel Xeon).", "BoltzTraP2, band interpolation and search for valleys (8 atoms, 10 bands, 461 irreducible k-points): 12 s on 4 vCPUs (Intel Xeon).", "Together these used 3.0 vCPU-hours."]}}